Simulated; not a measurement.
{"formula": "AgNiScF6", "space_group": "P-31c", "property": "Bader charges", "method": {"name": "r²SCAN+U (U = 2.4 eV on Ni), with Bader's analysis of the density", "program": "our DFT code", "known_error": "In our tests on over 100 crystals, our DFT code's and VASP's mean charges of an element differed by 0.01 e in the median, and by about 0.3 e at most, in perchlorates, where our DFT code's match a calculation with all the electrons."}, "notes": ["A Bader charge is not an oxidation state: in a salt it's usually smaller, and in an alloy it also counts how the atoms share the space.", "Our own script averages the atoms' charges, and gives any maximum of the density on a bond between two like atoms of a non-metal or metalloid to those atoms.", "The remaining notes are on the crystal's structure and ground state.", "In our tests on five chlorides and bromides, the gap in r²SCAN with a U was up to 1.5 eV too narrow. We have tested no fluoride, whose gap may be several eV too narrow.", "r²SCAN+U can choose the wrong magnetic order, or give one to a crystal that really has none."], "caution": "The crystal's structure or ground state is in some doubt; see the notes after the results.", "structure": {"cell": {"a": 5.392, "c": 10.129}, "sites": [["Ag", "2b", 0, 0, 0], ["Ni", "2c", "1/3", "2/3", 0.25], ["Sc", "2d", "2/3", "1/3", 0.25], ["F", "12i", 0.0018, 0.3704, 0.1436]], "relaxed_in": "r²SCAN+U (U = 2.4 eV on Ni)", "starting_structure": "a calculated one from the Alexandria database"}, "values": {"mean_charges_e": {"Ag": 0.84, "Ni": 1.49, "Sc": 2.24, "F": -0.76}, "mean_basin_volumes_Å3": {"Ag": 20.3, "Ni": 8.9, "Sc": 8.2, "F": 14.9}}, "ground_state": {"method": "r²SCAN+U", "program": "our DFT code", "energy_above_hull_meV_per_atom": 53, "magnetic_order": "ferromagnetic", "kind_of_order_is_decided_in_this_method": false}, "notes_on_the_results": {"notes": ["The remaining notes are on the crystal's structure and ground state.", "The magnetic order is undecided, since the lowest states are too close to rank with confidence."]}, "run_times": {"this_property": ["Our DFT code, r²SCAN+U single point with Bader charges (18 atoms, 196 k-points, spin-polarised): 22 s on 16 vCPUs (AMD EPYC)."]}}